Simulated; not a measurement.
{"formula": "CuFeS4", "space_group": "P2/m", "property": "plasma frequency and Fermi velocity", "method": {"name": "r²SCAN", "program": "The DFT code and BoltzTraP2 26.3.1", "known_error": "In our tests on 28 metals, its plasma frequencies missed the measured ones by 13% in the median and were mostly too high, most of all in the magnets Fe and FeSn, at 1.7 and 2.6 times the measured."}, "notes": ["BoltzTraP2 interpolated the bands from 602 irreducible k-points. The sums over the Fermi surface are at 300 K, without spin–orbit coupling. The plasma frequency is Drude's, unscreened. All electrons are taken to have one mean free path λ, which isn't calculated. Correlations that make electrons heavier are left out.", "These are the figures of the magnetic order that is given, and can change much with that order."], "caution": "The crystal's structure or ground state is in some doubt; see the notes after the results.", "structure": {"cell": {"a": 4.578, "b": 3.486, "c": 5.607, "beta": 90.16}, "sites": [["Cu", "1a", 0, 0, 0], ["Fe", "1h", 0.5, 0.5, 0.5], ["S", "2m", 0.1977, 0, 0.3987], ["S", "2n", 0.3305, 0.5, 0.8773]], "relaxed_in": "r²SCAN", "starting_structure": "a calculated one from the Open Quantum Materials Database"}, "values": {"plasma_frequency_eV": 2.41, "rms_fermi_velocity_1e5_m_per_s": 2.97, "resistivity_times_mean_free_path_1e-16_ohm_m2": 27.9, "lowest_plasma_frequency_eV": 2.16, "highest_plasma_frequency_eV": 2.63, "resistivity_times_mean_free_path_along_best_axis_1e-16_ohm_m2": 24.7, "resistivity_times_mean_free_path_along_worst_axis_1e-16_ohm_m2": 35.1, "spin_polarisation_of_current_percent": -15}, "ground_state": {"method": "r²SCAN", "program": "dft", "energy_above_hull_meV_per_atom": 60, "magnetic_order": "ferromagnetic", "kind_of_order_is_decided_in_this_method": false}, "notes_on_the_results": {"notes": ["The plasma frequency is 2.63 eV along b, 2.42 at 7° from c and 2.16 at 7° from the normal to the bc plane, with a root mean square of 2.41.", "The resistivity times λ is 24.7 × 10⁻¹⁶ Ω m² at 7° from c, 26.0 along b and 35.1 at 7° from the normal to the bc plane, with a harmonic mean of 27.9.", "The mean plasma frequency is 1.57 eV for the majority spin and 1.83 eV for the minority spin, which add in squares. In these sums the two spins have 0.17 and 0.20 states per eV and atom, with root-mean-square velocities of 2.86 and 3.06 × 10⁵ m/s. With one relaxation time, the current's spin polarisation is 15%, in favour of the minority spin.", "The remaining notes are on the crystal's structure and ground state.", "The magnetic order is undecided, since the lowest states are too close to rank with confidence. DFT often gives a metal weak moments that the real one lacks, so this one's may not be real."]}, "run_times": {"this_property": ["r²SCAN single point with band energies, 3 runs (6 atoms, 960 k-points, spin-polarised): from 16 s (bands at 320 k-points) to 22 s (bands at 602 k-points) on 16 vCPUs (AMD EPYC), summing to 56 s.", "BoltzTraP2, band interpolation and Boltzmann transport, 2 runs (6 atoms, 4 bands): 3 s (234 irreducible k-points) and 4 s (602 irreducible k-points) on 4 vCPUs (AMD EPYC).", "Together these used 15 vCPU-minutes."]}}